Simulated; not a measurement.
{"formula": "Sc4AuGeO", "space_group": "Cmcm", "property": "relaxed structure and formation energy", "method": {"name": "r²SCAN", "program": "our DFT code", "known_error": "On alloys and other crystals with few anions or none in our tests, it missed measured formation enthalpies by 0.05 eV per atom and volumes by 1.5% on average. Its competing phases and elements may have used any of our builds. Put on one zero, their energies agreed within 0.13 meV per atom in nine of ten, but about one magnetic run in fifty ended in another state."}, "notes": ["A learned potential took the relaxation's first steps, and DFT finished it. No distortion of lower symmetry was looked for, except any that an order of spins or orbitals brings, so the crystal may be unstable against one.", "The values with spin–orbit coupling rest on a further run, with no atom moved. All the others leave it out. In our tests on six compounds, our DFT code and VASP differed by 0.01 eV per atom on average in the coupling's effect on the formation energy.", "The hull is built from a list of measured and predicted phases of these elements, in the same method. Most of those were relaxed by a learned potential and then loosely by DFT, which in a few left the potential's cell as it was.", "In our tests the cohesive energies of 22 transition metals missed by 0.4 eV per atom on average, and a compound carries its elements' errors in proportion.", "The states at the Fermi level are averaged over about 0.1 eV.", "A label such as Sc1 counts that element's sites, in the structure's order.", "Our list of phases has no other structure of this formula, so none was compared."], "values": {"formation_energy_eV_per_atom": -1.496, "energy_above_hull_meV_per_atom": 78, "cohesive_energy_eV_per_atom": 5.25, "band_gap_eV": 0.0, "states_at_fermi_level_per_eV_per_atom": 0.53, "unenhanced_sommerfeld_coefficient_mJ_per_K2_per_mol_of_atoms": 1.24, "density_g_per_cm3": 6.05, "volume_Å3_per_atom": 18.26, "magnetic_order": "none", "formation_energy_with_spin_orbit_eV_per_atom": -1.514, "band_gap_with_spin_orbit_eV": 0.0, "states_at_fermi_level_with_spin_orbit_per_eV_per_atom": 0.49, "dimensions_of_bonding": 3, "is_polar": false, "nearest_neighbours_Å": {"Sc–O": 2.12, "Sc–Au": 2.69, "Sc–Ge": 2.77}, "neighbours": {"Sc1": "1 O at 2.57 Å, 3 Au (1 at 2.69 and 2 at 3.05 Å), 2 Ge at 3.05 Å and 8 Sc (4 at 3.30, 2 at 3.63 and 2 at 3.70 Å)", "Sc2": "1 O at 2.40 Å, 3 Ge (1 at 2.77 and 2 at 3.02 Å), 2 Au at 3.04 Å and 4 Sc at 3.22 Å", "Sc3": "2 O at 2.12 Å (180° apart), 2 Au at 2.85 Å, 2 Ge at 2.87 Å and 8 Sc at 2.99 to 3.30 Å", "Au": "9 Sc at 2.69 to 3.05 Å", "Ge": "9 Sc at 2.77 to 3.05 Å", "O": "6 Sc (4 at 2.12, 1 at 2.40 and 1 at 2.57 Å) [OSc₆ octahedron, uneven bonds]"}, "shortest_distances_of_other_pairs_Å": {"Au–Ge": 3.86}, "lowest_mixture_of_other_formulas": [{"formula": "Sc3AuO", "space_group": "I4/mcm", "share_of_atoms": 0.476, "formation_energy_eV_per_atom": -1.787, "structure_is_from": "OQMD"}, {"formula": "Sc5Ge3O", "space_group": "P6_3/mcm", "share_of_atoms": 0.429, "formation_energy_eV_per_atom": -1.495, "structure_is_by_analogy": true}, {"formula": "ScAu", "space_group": "Cmcm", "share_of_atoms": 0.095, "formation_energy_eV_per_atom": -0.86, "structure_is_by_analogy": true}], "energy_above_that_mixture_meV_per_atom": 78}, "structure": {"cell": {"a": 5.993, "b": 14.282, "c": 5.972}, "sites": [["Sc", "4c", 0, 0.0724, 0.25], ["Sc", "4c", 0, 0.4202, 0.25], ["Sc", "8d", 0.25, 0.25, 0], ["Au", "4c", 0, 0.8842, 0.25], ["Ge", "4c", 0, 0.6138, 0.25], ["O", "4c", 0, 0.2522, 0.25]], "relaxed_in": "r²SCAN", "before_relaxation": {"source": "a calculated one from the Alexandria database", "space_group": "Cmcm", "cell": {"a": 6.026, "b": 14.364, "c": 6.011}, "sites": [["Sc", "4c", 0, 0.0734, 0.25], ["Sc", "4c", 0, 0.4207, 0.25], ["Sc", "8d", 0.25, 0.25, 0], ["Au", "4c", 0, 0.8849, 0.25], ["Ge", "4c", 0, 0.6139, 0.25], ["O", "4c", 0, 0.2509, 0.25]]}}, "notes_on_the_results": {"notes": ["The formation energy is relative to hcp Sc (ferromagnetic in r²SCAN, unlike the real metal; the moments lower that metal by about 40 meV per Sc atom), fcc Au, diamond Ge and O₂ molecules.", "The ScAu in the mixture lies 5 meV per atom below a measured form, which is in space group Pm-3m (COD 1510291).", "No lower state came from starting with parallel or opposed spins. The relaxation ended with a net 0.24 μB in its cell of 14 atoms, which counts as only a trace, so the final run had no spin."]}, "run_times": {"relaxation_and_ground_state": ["The learned potential PET-MAD, first guess at the structure, which DFT may not use (14 atoms): 19 s on 4 vCPUs (Intel Xeon).", "Our DFT code, r²SCAN single point, 2 runs (14 atoms): 17 s (144 k-points, light settings) and 21 s (36 k-points, spin-polarised) on 4 vCPUs (Intel Xeon).", "Our DFT code, r²SCAN single point, 9 runs: from 10 s (14 atoms, 144 k-points, spin-polarised, light settings) to 37 s (28 atoms, 72 k-points, spin-polarised, light settings) on 16 vCPUs, summing to 2.7 min.", "Our DFT code, r²SCAN relaxation, 2 runs (14 atoms, 160 k-points, spin-polarised, 5 steps): 24 to 27 s each on 16 vCPUs (AMD EPYC).", "Our DFT code, r²SCAN single point with band energies (14 atoms, 200 k-points, bands at 166 k-points): 14 s on 16 vCPUs (AMD EPYC).", "Our DFT code, r²SCAN single point with density of states (14 atoms, 90 k-points, 720-point k-mesh for the density of states): 14 s on 16 vCPUs (AMD EPYC).", "Our DFT code, r²SCAN+SOC single point with density of states (14 atoms, 90 k-points, 720-point k-mesh for the density of states): 61 s on 16 vCPUs (AMD EPYC).", "Together these used 85 vCPU-minutes."]}}